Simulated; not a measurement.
{"formula": "Mn4Rh3Pt", "space_group": "R-3m", "property": "relaxed structure and formation energy", "method": {"name": "r²SCAN", "program": "dft", "known_error": "On magnetic metals in our tests, it missed measured formation enthalpies by 0.08 eV per atom and volumes by 2% on average. Its competing phases and elements may have used any of our builds. Put on one zero, their energies agreed within 0.13 meV per atom in nine of ten, but about one magnetic run in fifty ended in another state."}, "notes": ["A learned potential took the relaxation's first steps, and DFT finished it. No distortion of lower symmetry was looked for, except any that an order of spins or orbitals brings, so the crystal may be unstable against one.", "The values with spin–orbit coupling rest on a further run, with no atom moved and the spins started along c. All the others leave it out.", "The hull is built from a list of measured and predicted phases of these elements, in the same method. Most of those were relaxed by a learned potential and then loosely by DFT, which in a few left the potential's cell as it was.", "In our tests the cohesive energies of 22 transition metals missed by 0.4 eV per atom on average, and a compound carries its elements' errors in proportion.", "The states at the Fermi level are averaged over about 0.1 eV.", "A label such as Mn1 counts that element's sites, in the structure's order.", "The formation energy is relative to antiferromagnetic δ-Mn (lower in r²SCAN than its usual form), fcc Rh and fcc Pt.", "Our list of phases has no other structure of this formula, so none was compared.", "The magnetic orders were compared without spin–orbit coupling, which is strong on Rh, and can change which is lowest.", "r²SCAN can give a metal moments that are too large, or that the real one lacks, and can choose the wrong order.", "r²SCAN's large moments on Mn made several metals' volumes over 5% too large in our tests."], "values": {"formation_energy_eV_per_atom": -0.518, "energy_above_hull_meV_per_atom": 0, "cohesive_energy_eV_per_atom": 4.88, "band_gap_eV": 0.0, "states_at_fermi_level_per_eV_per_atom": 0.31, "unenhanced_sommerfeld_coefficient_mJ_per_K2_per_mol_of_atoms": 0.72, "density_g_per_cm3": 10.52, "volume_Å3_per_atom": 14.28, "magnetic_order": "antiferromagnetic", "kind_of_order_is_decided_in_this_method": true, "net_moment_μB_per_formula_unit": 0.0, "formation_energy_with_spin_orbit_eV_per_atom": -0.51, "band_gap_with_spin_orbit_eV": 0.0, "states_at_fermi_level_with_spin_orbit_per_eV_per_atom": 0.32, "dimensions_of_bonding": 3, "is_polar": false, "nearest_neighbours_Å": {"Mn–Rh": 2.62, "Mn–Pt": 2.66}, "neighbours": {"Mn1": "5 Rh (1 at 2.62, 3 at 2.63 and 1 at 2.65 Å), 3 Pt at 2.66 Å and 6 Mn (3 at 3.06 and 3 at 3.08 Å)", "Mn2": "7 Rh (4 at 2.64 and 3 at 2.66 Å), 1 Pt at 2.67 Å and 6 Mn (3 at 3.03 and 3 at 3.06 Å)", "Rh1": "8 Mn (2 at 2.62 and 6 at 2.64 Å) and 6 Rh at 3.07 Å", "Rh2": "8 Mn at 2.63 to 2.66 Å, 3 Pt at 3.05 Å and 3 Rh at 3.07 Å", "Pt": "8 Mn (6 at 2.66 and 2 at 2.67 Å) and 6 Rh at 3.05 Å"}, "lowest_mixture_of_other_formulas": [{"formula": "Mn3Rh2Pt", "space_group": "P-3m1", "share_of_atoms": 0.75, "formation_energy_eV_per_atom": -0.535, "structure_is_by_analogy": true}, {"formula": "MnRh", "space_group": "Pm-3m", "share_of_atoms": 0.25, "formation_energy_eV_per_atom": -0.42, "structure_is_from": "the Materials Project"}], "energy_above_that_mixture_meV_per_atom": -11}, "structure": {"cell": {"a": 4.323, "c": 21.18}, "sites": [["Mn", "6c", 0, 0, 0.1239], ["Mn", "6c", 0, 0, 0.3739], ["Rh", "3a", 0, 0, 0], ["Rh", "6c", 0, 0, 0.2492], ["Pt", "3b", 0, 0, 0.5]], "relaxed_in": "r²SCAN", "before_relaxation": {"source": "a guess, made by putting other elements into another crystal's structure, and relaxing or resizing it with learned potentials", "space_group": "R-3m", "cell": {"a": 4.304, "c": 21.071}, "sites": [["Mn", "6c", 0, 0, 0.1236], ["Mn", "6c", 0, 0, 0.3737], ["Rh", "3a", 0, 0, 0], ["Rh", "6c", 0, 0, 0.2495], ["Pt", "3b", 0, 0, 0.5]]}}, "notes_on_the_results": {"notes": ["The relaxed crystal is itself among the listed phases, one built by analogy with a form of Sc₄Rh₃Pt."]}, "run_times": {"relaxation_and_ground_state": ["The learned potential PET-OMat, first guess at the structure, which DFT may not use (8 atoms): 5 s on 4 vCPUs (AMD EPYC).", "r²SCAN single point, 12 runs (spin-polarised): from 11 s (8 atoms, 256 k-points, light settings) to 29 s (16 atoms, 128 k-points, light settings) on 4 vCPUs (Intel Xeon), summing to 3.7 min.", "r²SCAN single point, 11 runs (spin-polarised): from 7 s (8 atoms, 864 k-points) to 34 s (16 atoms, 128 k-points, light settings) on 16 vCPUs, summing to 3.2 min.", "r²SCAN relaxation, 4 runs (spin-polarised): from 11 s (8 atoms, 392 k-points, 5 steps) to 39 s (16 atoms, 168 k-points, 6 steps) on 16 vCPUs (Intel Xeon), summing to 1.7 min.", "r²SCAN single point with band energies (16 atoms, 432 k-points, bands at 111 k-points, spin-polarised): 72 s on 16 vCPUs (Intel Xeon).", "r²SCAN single point with density of states (16 atoms, 100 k-points, 800-point k-mesh for the density of states, spin-polarised): 16 s on 16 vCPUs (Intel Xeon).", "r²SCAN+SOC single point with density of states (16 atoms, 100 k-points, 800-point k-mesh for the density of states): 38 s on 16 vCPUs (AMD EPYC).", "Together these used 2.1 vCPU-hours."]}}